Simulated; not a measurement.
{"fragment": "CCHCHCHC", "formula": "C5H3", "face": "Mo₅Si₃(110)", "about": "Part of a network of reactions for the thermal atomic layer deposition of Mo5Si3 on itself. The slab was cut from the crystal at rev-vdW-DF2's lattice (a = 9.661, c = 4.905 Å), and is 6.8 Å thick, with its lowest 39% of atoms held and Si outermost. In rev-vdW-DF2 it had the lowest surface energy of 18 endings of 3 low-index faces that aren't polar, each in its smallest cell, at chemical potentials midway between those of the film's equilibria with its two neighbouring solids. In rev-vdW-DF2's tests of this slab with Cl, CO and an adatom, a finer k-mesh than the energies' moved an energy of adsorption by up to 0.01 eV (0.7%), a wider cell (where the site was the same) by 0.010 eV (0.5%), and more held layers by 0.11 eV (5.8%), where the percentages are of those energies' mean size.", "method": "Plane-wave PAW DFT. rev-vdW-DF2 made the structures and vibrations, from starts that learned potentials proposed, and r²SCAN+rVV10, optB88-vdW and RPBE are single points on those structures. optB88-vdW is close kin to rev-vdW-DF2, so their agreement shows little, and RPBE has no dispersion, so it binds large fragments too weakly. A star marks what is adsorbed. Each fragment is alone in its cell on a clean face, where a film that grows is crowded and rough. Energies are electronic, with no zero-point energy unless they say so. The slab is Mo30Si24, with its lowest 21 atoms held, in a cell of 1.01 nm² by 25 Å, with a dipole correction. Its k-mesh is 2×2 shifted for structures and 3×3 for energies, which are extrapolated from a Gaussian smearing of 0.2 eV. Each energy had a search for lower electronic states. rev-vdW-DF2's also tested for a magnet, and the other methods have spin only where it found one. Free molecules and solids were relaxed in rev-vdW-DF2 too, in cells and meshes of their own, and each method has one cutoff for them and the slab. Atoms count as bonded within 1.22 times the sum of their covalent radii plus 0.1 Å, and hollows of different stacking aren't told apart. Wavenumbers are with the slab held still, so by the reduced mass the stretch of a bond to one of its atoms is too low, by up to about half where that atom is much the lighter.", "search": "The learned potential PET-MAD relaxed 112 starts, which were made by docking it at random sites. It then tried 96 changes to the lowest. Another learned potential relaxed 144 more starts. DFT relaxed 5 of the proposed structures.", "known_errors": ["Against 9 binding energies of H, O and small molecules on Ru, Rh and Ir, derived from measurements, the mean absolute error was 0.33 eV (29% of the mean size) in rev-vdW-DF2, 0.49 (43%) in r²SCAN+rVV10, 0.33 (29%) in optB88-vdW and 0.29 (25%) in RPBE. In rev-vdW-DF2, all of them were too strong. RPBE's error is mostly that of NH₃ and two alkanes, which it binds too weakly or not at all. In rev-vdW-DF2, 7 differences between them of over 0.2 eV (0.61 on average) were 25% off, and 100% had the right sign. So rev-vdW-DF2 missed our pass mark (0.2 eV and 25%, with differences under 50% off and 85% right in sign). Trends between faces are barely tested. No measured case had a halogen, a precursor or a large ligand, or was on Mo or a compound.", "A random 75 early fragments were searched again, about three times as hard and from another seed. In rev-vdW-DF2 that found a state over 0.1 eV lower (3% of a mean formation energy) in 6 of them, by at most 0.8 eV. The larger ones among them had had about 50 to 65 starts on PET-MAD, where later ones have 112."], "first_starts_that_became_something_else_on_PET-MAD": {"cyclo[CCCHCHCH]*": 7, "cyclo[CCH(CHC)CH]*": 4, "CHCCHCHC*": 3, "CCHCHCC* + H*": 1}, "formation_energy_eV": {"reaction": "5 CH4(g) → CCHCHCHC* + 8.5 H2(g)", "rev-vdW-DF2": 5.62, "r²SCAN+rVV10": 6.26, "optB88-vdW": 5.68, "RPBE": 7.25, "range": "1.63 eV, 26% of their mean size (0.64 eV without RPBE)", "signs": "agree"}, "in_rev-vdW-DF2": {"bonded": "C to 1 Mo and 2 Si (×2); C to 1 Mo (×2); C to 2 Mo", "bonds_to_the_slab_Å": {"C1–Si(s)": [1.86, 1.87], "C1–Mo(s)": [2.27], "C2–Mo(s)": [2.28], "C4–Mo(s)": [2.61, 2.62], "C6–Mo(s)": [2.28], "C8–Si(s)": [1.86, 1.87], "C8–Mo(s)": [2.27]}, "own_bonds_Å": {"C1–C2": 1.43, "C2–H3": 1.1, "C2–C4": 1.45, "C4–H5": 1.09, "C4–C6": 1.44, "C6–H7": 1.1, "C6–C8": 1.43}, "bader_charge_e": -3.36, "bader_charges_e": {"C1": -1.55, "C2": -0.12, "H3": 0.04, "C4": -0.14, "H5": 0.06, "C6": -0.12, "H7": 0.04, "C8": -1.55}, "work_function_eV": {"clean": 4.92, "with_it": 4.59}, "d_band_centre_of_the_bonded_atoms_when_clean_eV": -0.32, "largest_move_of_a_slab_atom_Å": 0.18, "wavenumbers_cm-1": "216 266 311 368 455 469 489 527 567 658 686 820 839 860 1080 1108 1189 1245 1283 1377 1414 2968 2970 3054", "poses_and_their_eV_above_it_on_the_structures_mesh": [["C to 1 Mo and 2 Si (×2); C to 1 Mo (×2); C to 2 Mo", 0.0], ["C to 2 Mo and 1 Si (×2)", 0.1], ["C to 2 Mo and 1 Si; C to 1 Mo and 2 Si", 0.16], ["C to 2 Mo; C to 1 Mo and 2 Si", 0.25]], "structure_Å": "C1 0.00 0.00 1.00; C2 1.18 0.73 1.34; H3 2.05 0.12 1.61; C4 1.45 2.15 1.27; H5 0.66 2.89 1.42; C6 2.85 2.53 1.34; H7 3.52 1.70 1.62; C8 3.49 3.76 1.00; Mo(s) 0.85 0.85 -0.92; Si(s) 0.22 -1.60 0.05; Si(s) -1.56 0.26 0.04; Mo(s) 2.70 2.84 -0.91; Si(s) 3.11 5.30 0.04; Si(s) 5.10 3.65 0.05"}, "run_times": ["a search for a fragment's poses with the learned potential PET-MAD (62 atoms): 845 s on 16 vCPUs (Intel Xeon).", "relaxations with a learned potential, and not DFT (62 atoms): 19 s on one shared H100.", "rev-vdW-DF2 relaxation of a slab, 6 runs (54 to 62 atoms): 20 to 218 s each on 16 vCPUs (AMD EPYC, Intel Xeon).", "rev-vdW-DF2 single point on a slab, with a search for lower electronic states, 4 runs (54 to 62 atoms): 17 to 662 s each on 16 vCPUs (AMD EPYC, Intel Xeon).", "r²SCAN+rVV10 single point on a slab, with a search for lower electronic states, 2 runs (54 to 62 atoms): 51 to 75 s each on 16 vCPUs (AMD EPYC).", "optB88-vdW single point on a slab, with a search for lower electronic states, 2 runs (54 to 62 atoms): 41 to 57 s each on 16 vCPUs (Intel Xeon).", "RPBE single point on a slab, with a search for lower electronic states, 2 runs (54 to 62 atoms): 41 to 45 s each on 16 vCPUs (Intel Xeon).", "rev-vdW-DF2 force constants of an adsorbate by finite differences in the DFT code, 2 runs (62 atoms): 294 to 802 s each on 16 vCPUs (AMD EPYC, Intel Xeon)."]}